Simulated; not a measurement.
{"formula": "NiRhPd", "space_group": "I4mm", "property": "orbital make-up of the electronic states", "method": {"name": "r²SCAN, with Löwdin's projections of the states", "program": "our DFT code", "known_error": "In our tests on 61 crystals, our DFT code and VASP agreed within 0.05 eV on a centre and 1 point on a share nine times in ten, but another choice of orbitals often changes a share by 10 to 60% of itself, and typically moves a centre by 0.1 eV, or by 0.3 for an early metal's d and 0.7 for a metal's p."}, "notes": ["Our DFT code projects the states on free atoms' orbitals, made orthogonal by Löwdin's method, and our own script averages over energy, so counts and shares are approximate.", "A shell's centre is the mean energy of the middle 80% of its filled states, over all its element's atoms, and its marks are the means around their 10% and 90% points. Its count includes its share of the bonds, so a formally empty shell has one too.", "Energies are from the Fermi level, and states are counted down to −12 eV. A shell may have gaps between its marks, so its centre is a mean and needn't be a level. Weight in a distant band can pull a mark far out, and the centre too.", "Densities of states are of both spins, and are converged to about 5%, except beside narrow peaks and in dips. Those at the Fermi level are averaged over about 0.1 eV, so beside a steep edge they take in its tail.", "The rest of the states lies in shells that aren't named, such as most elements' outer s, or in no orbital, as between the atoms. Most metals' empty p shells aren't projected on, so their neighbours' counts and shares take in part of that weight.", "The remaining notes are on the crystal's structure and ground state.", "r²SCAN can give a metal moments that are too large, or that the real one lacks, and can choose the wrong order."], "caution": "The crystal's structure or ground state is in some doubt; see the notes after the results.", "structure": {"cell": {"a": 2.685, "c": 11.058}, "sites": [["Ni", "2a", 0, 0, 0], ["Rh", "2a", 0, 0, 0.3479], ["Pd", "2a", 0, 0, 0.6645]], "relaxed_in": "r²SCAN", "starting_structure": "a calculated one from the Alexandria database"}, "values": {"filled_shells": {"Ni 3d": {"electrons_per_atom": 8.7, "centre_eV": -2.17, "lower_mark_eV": -4.3, "upper_mark_eV": -0.6}, "Rh 4d": {"electrons_per_atom": 8.2, "centre_eV": -2.81, "lower_mark_eV": -5.1, "upper_mark_eV": -0.6}, "Pd 4d": {"electrons_per_atom": 9.3, "centre_eV": -3.06, "lower_mark_eV": -5.1, "upper_mark_eV": -0.9}}, "states_at_the_fermi_level_per_eV_per_atom": 0.9, "mean_states_per_eV_per_atom_in_ranges_from_the_fermi_level": {"−1.5 to 0 eV": 1.69, "−0.3 to 0 eV": 0.89, "0 to 0.3 eV": 0.83, "0 to 1.5 eV": 0.72}, "shares_at_the_fermi_level_percent": {"Ni 3d": 42, "Rh 4d": 32, "Pd 4d": 17, "the rest": 9}, "states_at_the_fermi_level_per_eV_per_atom_of_its_element": {"Ni 3d": 1.15, "Rh 4d": 0.87, "Pd 4d": 0.45}}, "ground_state": {"method": "r²SCAN", "program": "our DFT code", "energy_above_hull_meV_per_atom": 38, "magnetic_order": "ferromagnetic"}, "notes_on_the_results": {"notes": ["Within 1.5 eV of the Fermi level the density of states, per eV and atom and averaged over about 0.1 eV, is highest (2.10) at −0.55 eV. Within 1.5 eV of the Fermi level it is lowest (0.28) at the upper end of that range.", "The remaining notes are on the crystal's structure and ground state.", "The ground state leaves out spin–orbit coupling, which is strong on Rh, and can change or remove the moments, and with them the order and any gap."]}, "run_times": {"this_property": ["Our DFT code, r²SCAN single point with density of states (3 atoms, 14×14×14 k-mesh, 25×25×25 k-mesh for the density of states, spin-polarised): 50 s on 16 vCPUs (AMD EPYC)."]}}